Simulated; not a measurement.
{"formula": "MgGe(BO3)2", "space_group": "R-3", "property": "lattice thermal conductivity", "of": {"temperature_K": 600}, "method": {"name": "the phonons' Boltzmann equation with three-phonon, four-phonon and isotope scattering, and wave-like tunnelling between branches, on forces from r²SCAN", "program": "The DFT code, phono3py 4.13 and FourPhonon 1.3, with our own scripts for the force constants", "known_error": "In our test of r²SCAN near 300 K on 44 crystals that are bonded in three dimensions, it lay typically 13% above single crystals' measured values and 50% above polycrystals', and one in ten was off by a factor of 2."}, "notes": ["The crystal is taken as perfectly ordered, and any mixing of its elements on one kind of site, as in a solid solution, would usually lower the conductivity, and greatly if their masses differ widely.", "The conductivity is a mean over directions, for the perfect lattice as it is at 0 K, whether or not that survives to this temperature.", "The force constants were fitted to the forces in 142 randomly displaced supercells, with Born charges found by perturbation theory with r²SCAN.", "The strongest bonds set the cubic forces' share, which says little of a loosely held atom.", "The carriers' medians are weighted by the heat that each mode carries, and that of the free path needn't be the product of the other two. These medians follow whichever modes still carry the heat, so more scattering can raise them.", "Branches are counted from the lowest at each wavevector.", "The phonons' mesh has 1,089 wavevectors, and a listed mode's share of the heat is that of all its equivalent wavevectors together. The modes nearest Γ also stand for the longer waves that the mesh misses, so their shares, and those of the lowest frequencies, depend on the mesh.", "Tunnelling between branches is in the conductivity, and is left out of the shares of the heat and of the medians.", "The grains' walls are taken to scatter every phonon. The values by axis within one grain have the bulk crystal's tunnelling.", "Wavevectors q are in the reciprocal axes of the conventional cell.", "The remaining notes are on the crystal's structure and ground state.", "The gap in r²SCAN is typically 20 to 30% too narrow, by our tests."], "values": {"conductivity_W_per_m_K": 9.1, "conductivity_by_axis_W_per_m_K": {"a": 10, "b": 10, "c": 6.2}, "isotopically_pure_conductivity_W_per_m_K": 9.4, "conductivity_in_100_nm_grains_W_per_m_K": 7.2, "conductivity_by_axis_within_one_100_nm_grain_W_per_m_K": {"a": 8.5, "b": 8.5, "c": 4.5}, "frequency_below_which_heat_is_carried_in_100_nm_grains_cm-1": {"50%": 149, "90%": 357}, "percent_of_heat_by_the_lowest_three_branches_in_100_nm_grains": 75, "lattice_thermal_diffusivity_mm2_per_s": 2.3, "isochoric_heat_capacity_MJ_per_m3_K": 3.96, "heat_carriers": {"median_free_path_nm": 16, "median_speed_km_per_s": 4.6, "median_lifetime_ps": 3.3, "percent_of_heat_capacity_that_carries_half_the_heat": 1.4}, "frequency_below_which_heat_is_carried_cm-1": {"50%": 134, "90%": 338}, "percent_of_heat_by_frequency_cm-1": {"0 to 50": 5, "50 to 100": 30, "100 to 150": 24, "150 to 200": 18, "200 to 250": 4, "250 to 300": 6, "300 to 350": 5, "350 to 400": 3, "400 to 450": 2, "over 450": 4}, "percent_of_heat_by_branch": {"1": 24, "2": 30, "3": 26, "4": 2, "5": 2, "6": 2, "7 to 30": 15}, "modes_that_carry_the_most_heat": [{"branch": 3, "at": "q = (1/11, 0, 0)", "equivalent_wavevectors": 6, "frequency_cm-1": 77, "speed_km_per_s": 9.8, "lifetime_ps": 10.0, "percent_of_heat": 5.1}, {"branch": 2, "at": "q = (1/11, 0, 0)", "equivalent_wavevectors": 6, "frequency_cm-1": 46, "speed_km_per_s": 6.0, "lifetime_ps": 19, "percent_of_heat": 3.6}, {"branch": 2, "at": "q = (1/11, 0, 1/3)", "equivalent_wavevectors": 6, "frequency_cm-1": 56, "speed_km_per_s": 5.2, "lifetime_ps": 23, "percent_of_heat": 2.9}, {"branch": 3, "at": "q = (0, 0, 1/3)", "equivalent_wavevectors": 2, "frequency_cm-1": 58, "speed_km_per_s": 7.4, "lifetime_ps": 24, "percent_of_heat": 2.7}, {"branch": 1, "at": "q = (0, 1/11, 1/3)", "equivalent_wavevectors": 6, "frequency_cm-1": 58, "speed_km_per_s": 5.2, "lifetime_ps": 18, "percent_of_heat": 2.3}, {"branch": 3, "at": "q = (0, 1/11, 1/3)", "equivalent_wavevectors": 6, "frequency_cm-1": 86, "speed_km_per_s": 8.1, "lifetime_ps": 5.8, "percent_of_heat": 1.8}, {"branch": 1, "at": "q = (1/11, 0, 1/3)", "equivalent_wavevectors": 6, "frequency_cm-1": 52, "speed_km_per_s": 5.0, "lifetime_ps": 12, "percent_of_heat": 1.5}, {"branch": 3, "at": "q = (1/11, 0, 1/3)", "equivalent_wavevectors": 6, "frequency_cm-1": 92, "speed_km_per_s": 8.6, "lifetime_ps": 3.9, "percent_of_heat": 1.4}], "heat_capacity_weighted_anharmonic_linewidth_percent_of_frequency": 1.7, "cubic_forces_at_classical_thermal_displacements_percent_of_harmonic": 17, "four_phonon_percent_of_heat_carrying_phonons_scattering": 7, "tunnelling_percent_of_conductivity": 6}, "structure": {"cell": {"a": 4.573, "c": 14.405}, "sites": [["Mg", "3a", 0, 0, 0], ["Ge", "3b", 0, 0, 0.5], ["B", "6c", 0, 0, 0.2418], ["O", "18f", 0.0219, 0.3112, 0.2441]], "relaxed_in": "r²SCAN", "starting_structure": "a calculated one, made by putting other elements into a structure from the Materials Project or the Crystallography Open Database and relaxing it with the learned potential PET-OMat"}, "ground_state": {"method": "r²SCAN", "program": "dft", "energy_above_hull_meV_per_atom": 0, "magnetic_order": "none"}, "notes_on_the_results": {"notes": ["The conductivity would be 7% higher without four-phonon scattering, and 1% higher in the relaxation-time approximation.", "Our own correction for the longest sound waves, which phono3py's mesh samples poorly, gives 10% of the conductivity.", "Tunnelling isn't calculated again for the mean values without four-phonon scattering, with one isotope of each element and in grains, but is held at 0.55 W/(m K).", "By the fitted force constants, the lowest optical mode at Γ is 273 cm⁻¹, with 43% of its kinetic energy on O, 39% on Mg and 17% on Ge; and the lowest mode of the waves that double the cell, at q = (0, 0, 3/2), is 113 cm⁻¹, moving the atoms mostly perpendicular to c, with 46% of its kinetic energy on Ge, 44% on O and 10% on B.", "A separate calculation of its harmonic spectrum, by frozen waves, found no imaginary mode at its own wavevectors."]}, "run_times": {"this_property": ["Drawing of randomly displaced supercells: 2 s on 4 vCPUs (AMD EPYC).", "r²SCAN single point, 144 runs: from 7 s (30 atoms, 12 k-points) to 23 s (50 atoms, 12 k-points) on 4 vCPUs, summing to 33 min.", "r²SCAN single point, 2 runs (50 atoms, 16 k-points): 9 s each on 16 vCPUs (AMD EPYC).", "r²SCAN DFPT permittivity and Born charges with their ground state (10 atoms, 100 k-points, further k-points of its own for the field's response): 6 s on 16 vCPUs (AMD EPYC).", "phono3py and FourPhonon, phonon Boltzmann transport with three-phonon scattering and randomly sampled four-phonon processes, after a fit of force constants to given forces (10 atoms, 1,089 three-phonon q-points): 4.1 min on 16 vCPUs (Intel Xeon).", "Together these used 3.4 vCPU-hours."]}}